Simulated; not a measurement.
{"formula": "MgRh2B2", "space_group": "I4/mmm", "property": "relaxed structure and formation energy", "method": {"name": "r²SCAN", "program": "dft", "known_error": "On alloys and other crystals with few anions or none in our tests, it missed measured formation enthalpies by 0.05 eV per atom and volumes by 1.5% on average. Its competing phases and elements may have used any of our builds. Put on one zero, their energies agreed within 0.13 meV per atom in nine of ten, but about one magnetic run in fifty ended in another state."}, "notes": ["A learned potential took the relaxation's first steps, and DFT finished it. No distortion of lower symmetry was looked for, except any that an order of spins or orbitals brings, so the crystal may be unstable against one.", "The hull is built from a list of measured and predicted phases of these elements, in the same method. Most of those were relaxed by a learned potential and then loosely by DFT, which in a few left the potential's cell as it was.", "In our tests the cohesive energies of 22 transition metals missed by 0.4 eV per atom on average, and a compound carries its elements' errors in proportion.", "The states at the Fermi level are averaged over about 0.1 eV.", "The formation energy is relative to hcp Mg, fcc Rh and α-rhombohedral B."], "values": {"formation_energy_eV_per_atom": -0.492, "energy_above_hull_meV_per_atom": 1, "cohesive_energy_eV_per_atom": 5.49, "band_gap_eV": 0.0, "states_at_fermi_level_per_eV_per_atom": 0.13, "unenhanced_sommerfeld_coefficient_mJ_per_K2_per_mol_of_atoms": 0.31, "density_g_per_cm3": 7.21, "volume_Å3_per_atom": 11.6, "magnetic_order": "none", "dimensions_of_bonding": 3, "is_polar": false, "nearest_neighbours_Å": {"B–B": 1.86, "Rh–B": 2.19, "Mg–Rh": 2.77}, "neighbours": {"Mg": "8 Rh at 2.77 Å and 8 B at 2.83 Å [2 more B at 3.13 Å]", "Rh": "4 B at 2.19 Å, 4 Rh at 2.67 Å and 4 Mg at 2.77 Å [RhB₄ tetrahedron, angles 105 to 120°]", "B": "1 B at 1.86 Å, 4 Rh at 2.19 Å and 4 Mg at 2.83 Å"}, "shortest_distances_of_other_pairs_Å": {"Mg–Mg": 3.78}, "lowest_mixture_of_other_formulas": [{"formula": "Mg5Rh8B4", "space_group": "Cmmm", "share_of_atoms": 0.61, "formation_energy_eV_per_atom": -0.604, "structure_is_by_analogy": true}, {"formula": "RhB", "space_group": "P6_3/mmc", "share_of_atoms": 0.226, "formation_energy_eV_per_atom": -0.435, "structure_is_from": "the Materials Project"}, {"formula": "MgB7", "space_group": "Imma", "share_of_atoms": 0.164, "formation_energy_eV_per_atom": -0.16, "structure_is_from": "the Materials Project"}], "energy_above_that_mixture_meV_per_atom": 1}, "structure": {"cell": {"a": 3.782, "c": 8.114}, "sites": [["Mg", "2a", 0, 0, 0], ["Rh", "4d", 0, 0.5, 0.25], ["B", "4e", 0, 0, 0.3854]], "relaxed_in": "r²SCAN", "before_relaxation": {"source": "a guess, made by putting other elements into another crystal's structure, and relaxing or resizing it with learned potentials", "space_group": "I4/mmm", "cell": {"a": 3.801, "c": 8.024}, "sites": [["Mg", "2a", 0, 0, 0], ["Rh", "4d", 0, 0.5, 0.25], ["B", "4e", 0, 0, 0.3858]]}}, "notes_on_the_results": {"notes": ["Learned potentials relaxed some other structures of this formula and put them higher, and DFT didn't calculate them, so one may still be lower. The nearest is in space group Fddd, and is estimated to lie about 55 meV per atom higher.", "The relaxed crystal is itself among the listed phases, one built by analogy with a form of BaRh₂B₂.", "No lower state came from starting with parallel spins."]}, "run_times": {"relaxation_and_ground_state": ["The learned potential PET-MAD, first guess at the structure, which DFT may not use (5 atoms): 18 s on 4 vCPUs (AMD EPYC).", "r²SCAN single point, 5 runs (5 atoms): from 4 s (600 k-points, light settings) to 7 s (1,600 k-points) on 4 vCPUs (Intel Xeon), summing to 27 s.", "r²SCAN relaxation (5 atoms, 600 k-points, 4 steps): 9 s on 4 vCPUs (Intel Xeon).", "r²SCAN single point with band energies (5 atoms, 864 k-points, bands at 301 k-points): 10 s on 4 vCPUs (Intel Xeon).", "Together these used 4.3 vCPU-minutes."]}}